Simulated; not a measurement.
{"material": "P4₂/mnm TaO₂(110) on Pm-3m LuMg(110)", "family": "joints between two conductors", "design": {"substrate": "LuMg", "film": "TaO2", "fit": 1}, "method": "One abrupt interface between two stoichiometric slabs in vacuum, at 0 K, with the film strained to the substrate. Indices are on the axes of each space group's standard setting. Each crystal was relaxed beforehand in r²SCAN+rVV10 in VASP. The learned potential PET-MAD ranked its faces and endings, and with D3 chose the arrangement, and but for magnetic metals and some other magnets set the film's thinning and inner displacements and each slab's far face, which DFT holds as they are. r²SCAN+rVV10 in our DFT code (PAW, 480 eV, dipole correction) relaxed up to 6 Å on each side of the interface, and the same atoms of each slab alone, for up to three pairs of endings. The values are those of the pair with the highest work of separation less the cost of its two cuts, which is the potential's less what the bare slabs gain in DFT.", "check_against_measurements": {"summary": "The works were compared with published values for 30 pairs. The 6 pairs of solid elements, whose values rest on estimated surface energies, were 0.27 J/m² off (root mean square), but the 24 of a metal on a carbide, nitride or boride, mostly measured as liquid drops and then raised by 28% (the median by which the solid metals' calculated surface energies exceed their liquids' measured surface tensions), were 1.3 J/m² too high on average, and their differences hardly beat predicting none (1.15 against 1.26 J/m²). The work functions of 41 faces, nearly all of elements, were 0.31 eV off, and 0.11 eV too low on average. Works between other compounds, and the distance, are unchecked. About a fifth of the library was added after this comparison: most of its magnets, ordered alloys and semimetals, every crystal of over 24 atoms, and those with Pr, Nd or a noble gas.", "properties": {"work of separation": {"bar": "missed, with an error in a change of 1.18 J/m², against a bar of 0.45 and 1.44 for predicting no change", "least_change_taken_as_resolved": "1.45 J/m²"}, "contact potential": {"bar": "missed, with an error in a change of 0.41 eV, against a bar of 0.30 and 0.82 for predicting no change", "least_change_taken_as_resolved": "0.45 eV"}}}, "known_limit": "Where our DFT code holds a lanthanide's 4f shell in the core, it uses pslibrary's PAW files with an added f projector. That projector was set by agreement with VASP, so a repeat in VASP isn't wholly independent.", "warnings": ["The 4f electrons of Lu are held in the core, as for a trivalent atom, by pslibrary's PAW files with an added f projector that was set by agreement with VASP.", "Nothing tests how far the two crystals would react in time, or whether this interface could be grown. Other faces, endings or oxygen contents can give very different values."], "caution": "Some of these results are doubtful; see the notes after them.", "substrate": {"formula": "LuMg", "space_group": "Pm-3m", "lattice_lengths_A": [3.71, 3.71, 3.71], "face": "(110)", "cells_in_the_ending": 1, "outer_planes_before_relaxing": "LuMg, LuMg at 2.6 Å", "on_the_relaxed_bare_face": "each element's outermost atom lies at a depth of 0.0 Å for Mg and 0.3 Å for Lu", "bare_work_function_eV": 3.9}, "film": {"formula": "TaO2", "space_group": "P4_2/mnm", "lattice_lengths_A": [4.948, 4.948, 2.853], "face": "(110)", "cells_in_the_ending": 1, "outer_planes_before_relaxing": "O, Ta₂O₂ at 1.5 Å", "on_the_relaxed_bare_face": "each element's outermost atom lies at a depth of 0.0 Å for O and 1.4 Å for Ta", "note": "The lattice lengths are the unstrained crystal's, and the bare levels the strained film's.", "bare_work_function_eV": 4.36}, "fit": "4 cells of TaO₂(110) on 4 of LuMg(110), with [1-1-1] along [001], in 77.8 Å² and 136 atoms; the film is strained by +1.3% and −3.8% in the plane and +1.0% along its normal", "values": {"work_of_separation_J_per_m2": 2.59, "shortest_distance_across_A": 2.01, "contact_potential_eV": 0.46}, "standard_errors": {}, "definitions": {"work_of_separation_J_per_m2": "The energy to part the interface into two relaxed slabs, with the film still strained.", "shortest_distance_across_A": "The shortest distance between an atom of the substrate and one of the film.", "contact_potential_eV": "The film's work function less the substrate's, on the bare faces that join."}, "search": ["the learned potential PET-MAD, with D3's dispersion, relaxed 32 placings, and has a work of separation of 2.48 J/m² for this one", "LuMg ends, before relaxing and in one cell of its face, in LuMg, LuMg at 2.6 Å", "TaO₂ ends, before relaxing and in one cell of its face, in O, Ta₂O₂ at 1.5 Å"], "other_endings": [], "bonding": "shortest distance across 2.01 Å (O–Mg, the film's atom first); contacts within 1.17 times their covalent radii and 0.7 Å of both atoms' shortest: O–Mg 7.7 per nm² at 2.01–2.29 Å, O–Lu 14.1 per nm² at 2.11–2.62 Å, Ta–Mg 2.6 per nm² at 3.10–3.59 Å", "structure": {"cell_A": [[-7.419, 0.0, 0.0], [-3.71, -10.493, 0.0], [0.0, 0.0, 38.4]], "symbols": "Lu Mg Lu Mg Lu Mg Lu Mg Lu Mg Lu Mg Lu Mg Lu Mg Lu Mg Lu Mg Lu Mg Lu Mg Lu Mg Lu Mg Lu Mg Lu Mg Lu Mg Lu Mg Lu Mg Lu Mg O Ta Ta O O O O Ta Ta O O O O Ta Ta O O O O Ta Ta O O O O Ta Ta O O O O Ta Ta O O O O Ta Ta O O O O Ta Ta O O O O Ta Ta O O O O Ta Ta O O O O Ta Ta O O O O Ta Ta O O O O Ta Ta O O O O Ta Ta O O O O Ta Ta O O O O Ta Ta O O O", "substrate_atoms": 40, "positions_from_the_learned_potential_A": [[-7.42, -5.25, 6.77], [-5.56, -2.62, 6.55], [-7.42, -2.62, 9.16], [-5.56, -5.25, 9.28], [-7.42, -5.25, 11.81], [-5.56, -2.62, 11.81], [-7.45, -2.59, 14.54], [-5.61, -5.25, 14.51], [-7.7, -5.1, 17.24], [-5.51, -2.57, 17.03], [-3.71, -5.25, 6.77], [-1.85, -2.62, 6.55], [-3.71, -2.62, 9.16], [-9.27, -5.25, 9.28], [-3.71, -5.25, 11.81], [-1.85, -2.62, 11.81], [-3.69, -2.63, 14.35], [-1.89, -5.27, 14.47], [-3.93, -5.54, 17.24], [-1.91, -2.44, 17.21], [-3.71, -0.0, 6.77], [-5.56, -7.87, 6.55], [-7.42, -7.87, 9.16], [-1.85, -0.0, 9.28], [-3.71, 0.0, 11.81], [-5.56, -7.87, 11.81], [-7.43, -7.88, 14.19], [-5.53, -10.47, 14.48], [-7.02, -10.19, 17.26], [-5.77, -7.65, 16.65], [-7.42, -0.0, 6.77], [-9.27, -7.87, 6.55], [-3.71, -7.87, 9.16], [-5.56, -0.0, 9.28], [0.0, 0.0, 11.81], [-9.27, -7.87, 11.81], [-3.7, -7.89, 14.32], [-5.51, -0.0, 14.55], [-10.86, -10.23, 17.39], [-9.07, -7.85, 16.67], [-0.81, -0.15, 31.85], [-4.03, -1.46, 30.22], [-7.73, -1.45, 30.56], [-2.24, -2.26, 30.68], [-4.9, -3.27, 30.71], [-0.8, -0.14, 29.05], [-4.09, -1.47, 28.38], [-0.83, -0.15, 26.89], [-3.61, -2.78, 26.81], [-5.43, -3.56, 26.96], [-1.79, -1.99, 26.98], [-4.07, -1.46, 25.34], [-0.83, -0.15, 24.87], [-4.09, -1.36, 23.37], [-7.79, -1.55, 23.32], [-2.24, -2.25, 23.31], [-4.96, -3.27, 23.36], [-0.76, -0.13, 21.88], [-4.24, -1.45, 21.41], [-1.05, -0.21, 19.9], [-3.77, -2.72, 19.89], [-5.53, -3.58, 19.76], [-1.92, -2.1, 20.01], [-4.09, -1.54, 18.23], [-7.3, -2.77, 31.85], [-3.11, -4.08, 30.22], [-6.81, -4.07, 30.56], [-8.73, -4.89, 30.68], [-3.97, -5.9, 30.71], [-7.29, -2.77, 29.05], [-3.17, -4.09, 28.38], [-7.32, -2.77, 26.89], [-2.68, -5.4, 26.81], [-4.5, -6.19, 26.96], [-8.28, -4.61, 26.98], [-3.14, -4.08, 25.34], [-7.32, -2.77, 24.87], [-3.12, -4.15, 23.31], [-6.8, -4.01, 23.29], [-8.62, -4.84, 23.33], [-4.15, -5.92, 23.36], [-7.28, -2.74, 21.71], [-3.17, -4.15, 21.32], [-7.41, -2.62, 19.63], [-2.46, -5.41, 19.87], [-4.3, -6.12, 19.5], [-8.06, -4.62, 19.6], [-2.98, -3.97, 18.39], [-6.37, -5.39, 31.85], [-9.6, -6.71, 30.22], [-5.88, -6.69, 30.56], [-7.81, -7.51, 30.68], [-3.04, -8.52, 30.71], [-6.36, -5.39, 29.05], [-9.66, -6.72, 28.38], [-6.39, -5.4, 26.89], [-9.17, -8.02, 26.81], [-3.57, -8.81, 26.96], [-7.36, -7.23, 26.98], [-9.63, -6.71, 25.34], [-6.39, -5.4, 24.87], [-9.66, -6.61, 23.35], [-5.95, -6.79, 23.28], [-7.8, -7.51, 23.34], [-3.11, -8.51, 23.39], [-6.37, -5.39, 21.81], [-9.64, -6.74, 21.39], [-6.21, -5.57, 19.79], [-9.18, -7.95, 19.81], [-3.58, -8.83, 19.65], [-7.36, -7.28, 19.86], [-9.4, -6.52, 18.14], [-5.44, -8.02, 31.85], [-8.67, -9.33, 30.22], [-4.95, -9.32, 30.56], [-6.88, -10.13, 30.68], [-5.82, -0.65, 30.71], [-5.43, -8.01, 29.05], [-8.73, -9.34, 28.38], [-5.46, -8.02, 26.89], [-4.54, -0.15, 26.81], [-6.36, -0.94, 26.96], [-6.43, -9.85, 26.98], [-8.71, -9.33, 25.34], [-5.46, -8.02, 24.87], [-8.68, -9.4, 23.31], [-4.95, -9.22, 23.3], [-6.76, -10.09, 23.31], [-6.01, -0.67, 23.4], [-5.43, -8.03, 21.71], [-8.8, -9.34, 21.32], [-5.45, -8.06, 19.52], [-4.66, -0.24, 19.86], [-6.49, -0.8, 19.54], [-6.61, -9.87, 19.6], [-8.84, -9.32, 18.2]], "relaxed_positions_A": [[-7.42, -5.25, 6.77], [-5.56, -2.62, 6.55], [-7.42, -2.62, 9.16], [-5.56, -5.25, 9.28], [-7.42, -5.25, 11.81], [-5.56, -2.62, 11.81], [-7.51, -2.58, 14.53], [-5.6, -5.22, 14.59], [-7.62, -5.27, 17.37], [-5.7, -2.47, 17.05], [-3.71, -5.25, 6.77], [-1.85, -2.62, 6.55], [-3.71, -2.62, 9.16], [-9.27, -5.25, 9.28], [-3.71, -5.25, 11.81], [-1.85, -2.62, 11.81], [-3.7, -2.63, 14.41], [-1.87, -5.24, 14.53], [-3.81, -5.76, 17.31], [-1.92, -2.7, 17.42], [-3.71, -0.0, 6.77], [-5.56, -7.87, 6.55], [-7.42, -7.87, 9.16], [-1.85, -0.0, 9.28], [-3.71, 0.0, 11.81], [-5.56, -7.87, 11.81], [-7.4, -7.85, 14.21], [-5.57, -10.44, 14.54], [-7.06, -10.4, 17.44], [-5.8, -7.79, 16.76], [-7.42, -0.0, 6.77], [-9.27, -7.87, 6.55], [-3.71, -7.87, 9.16], [-5.56, -0.0, 9.28], [0.0, 0.0, 11.81], [-9.27, -7.87, 11.81], [-3.69, -7.86, 14.35], [-5.51, -0.02, 14.55], [-10.92, -10.02, 17.26], [-8.92, -7.94, 16.73], [-0.85, -0.43, 31.89], [-4.08, -1.74, 30.26], [-7.78, -1.73, 30.6], [-2.29, -2.54, 30.72], [-4.94, -3.55, 30.75], [-0.84, -0.42, 29.09], [-4.14, -1.75, 28.42], [-0.87, -0.43, 26.93], [-3.66, -3.06, 26.85], [-5.48, -3.84, 27.0], [-1.84, -2.26, 27.03], [-4.12, -1.74, 25.38], [-0.87, -0.43, 24.91], [-4.17, -1.59, 23.38], [-7.87, -1.84, 23.37], [-2.3, -2.48, 23.45], [-5.03, -3.52, 23.37], [-1.0, -0.42, 21.9], [-4.08, -1.7, 21.45], [-0.91, -0.49, 19.93], [-3.79, -2.89, 19.9], [-5.34, -4.06, 20.05], [-1.66, -2.29, 19.55], [-4.1, -1.77, 18.17], [-7.35, -3.05, 31.89], [-3.15, -4.36, 30.26], [-6.85, -4.35, 30.6], [-8.78, -5.16, 30.72], [-4.02, -6.17, 30.75], [-7.34, -3.05, 29.09], [-3.21, -4.37, 28.42], [-7.37, -3.05, 26.93], [-2.73, -5.68, 26.85], [-4.55, -6.47, 27.0], [-8.33, -4.89, 27.03], [-3.19, -4.36, 25.38], [-7.36, -3.05, 24.91], [-3.17, -4.39, 23.34], [-6.83, -4.33, 23.35], [-8.67, -5.1, 23.47], [-4.23, -6.14, 23.35], [-7.44, -3.08, 21.8], [-2.98, -4.23, 21.37], [-6.96, -2.86, 19.85], [-2.3, -5.54, 19.96], [-4.16, -6.4, 19.54], [-7.88, -4.92, 19.66], [-2.95, -4.22, 18.46], [-6.42, -5.67, 31.89], [-9.64, -6.99, 30.26], [-5.93, -6.97, 30.6], [-7.85, -7.79, 30.72], [-3.09, -8.8, 30.75], [-6.41, -5.67, 29.09], [-9.7, -7.0, 28.42], [-6.44, -5.68, 26.93], [-9.22, -8.3, 26.85], [-3.62, -9.09, 27.0], [-7.4, -7.51, 27.03], [-9.68, -6.99, 25.38], [-6.44, -5.68, 24.91], [-9.73, -6.84, 23.41], [-6.03, -7.07, 23.35], [-7.86, -7.76, 23.37], [-3.18, -8.75, 23.44], [-6.48, -5.72, 21.86], [-9.62, -6.96, 21.44], [-6.06, -6.0, 19.86], [-9.2, -8.12, 19.85], [-3.52, -9.21, 19.75], [-7.34, -7.65, 19.92], [-9.3, -6.64, 18.21], [-5.49, -8.3, 31.89], [-8.72, -9.61, 30.26], [-5.0, -9.6, 30.6], [-6.92, -10.41, 30.72], [-5.87, -0.93, 30.75], [-5.48, -8.29, 29.09], [-8.78, -9.62, 28.42], [-5.51, -8.3, 26.93], [-4.58, -0.43, 26.85], [-6.4, -1.22, 27.0], [-6.47, -10.13, 27.03], [-8.75, -9.61, 25.38], [-5.51, -8.3, 24.91], [-8.75, -9.65, 23.27], [-4.98, -9.55, 23.39], [-6.85, -10.3, 23.44], [-6.1, -0.9, 23.38], [-5.41, -8.31, 21.81], [-8.85, -9.59, 21.3], [-5.46, -8.54, 19.74], [-5.03, -0.63, 19.85], [-6.75, -1.16, 18.61], [-6.69, -10.31, 19.66], [-8.89, -9.5, 18.21]], "largest_force_eV_per_A": 0.069}, "notes_on_the_results": {"warnings": ["The joined cell has rearranged, moving an atom of O in TaO₂ by 1.3 Å, and another search could end elsewhere."]}, "run_times": ["structure search with the learned potential PET-MAD and D3 (136 atoms): 293 s on 16 vCPUs (AMD EPYC).", "r²SCAN+rVV10 relaxation of a slab in our DFT code, 2 runs (40 to 136 atoms): 100 to 2,199 s each on 16 vCPUs (AMD EPYC).", "r²SCAN+rVV10 single point of a slab in our DFT code, 2 runs (40 to 136 atoms): 65 to 1,240 s each on 16 vCPUs (AMD EPYC).", "r²SCAN+rVV10 relaxation of a slab in our DFT code (96 atoms): 284 s on 16 vCPUs (AMD EPYC).", "r²SCAN+rVV10 single point of a slab in our DFT code (96 atoms): 139 s on 16 vCPUs (AMD EPYC)."]}